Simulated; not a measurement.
{"formula": "HfZnAl4", "space_group": "Cmmm", "property": "orbital make-up of the electronic states", "method": {"name": "r²SCAN, with Löwdin's projections of the states", "program": "our DFT code", "known_error": "In our tests on 61 crystals, our DFT code and VASP agreed within 0.05 eV on a centre and 1 point on a share nine times in ten, but another choice of orbitals often changes a share by 10 to 60% of itself, and typically moves a centre by 0.1 eV, or by 0.3 for an early metal's d and 0.7 for a metal's p."}, "notes": ["Our DFT code projects the states on free atoms' orbitals, made orthogonal by Löwdin's method, and our own script averages over energy, so counts and shares are approximate.", "A shell's centre is the mean energy of the middle 80% of its filled states, over all its element's atoms, and its marks are the means around their 10% and 90% points. Its count includes its share of the bonds, so a formally empty shell has one too.", "In our tests against measurement (in arXiv:1505.05245 and arXiv:2007.11150), r²SCAN put the d states of Zn and Cd 1.6 to 3.2 eV too high.", "Energies are from the Fermi level, and states are counted down to −17 eV. A shell may have gaps between its marks, so its centre is a mean and needn't be a level. Weight in a distant band can pull a mark far out, and the centre too.", "Densities of states are of both spins, and are converged to about 5%, except beside narrow peaks and in dips. Those at the Fermi level are averaged over about 0.1 eV, so beside a steep edge they take in its tail.", "The rest of the states lies in shells that aren't named, such as most elements' outer s, or in no orbital, as between the atoms. Most metals' empty p shells aren't projected on, so their neighbours' counts and shares take in part of that weight.", "These states are calculated without spin–orbit coupling, which would split Hf 5d."], "values": {"filled_shells": {"Hf 5d": {"electrons_per_atom": 3.7, "centre_eV": -2.46, "lower_mark_eV": -6.1, "upper_mark_eV": -0.6}, "Zn 3d": {"electrons_per_atom": 9.9, "centre_eV": -7.74, "lower_mark_eV": -7.9, "upper_mark_eV": -7.4}, "Al 3p": {"electrons_per_atom": 2.2, "centre_eV": -4.24, "lower_mark_eV": -8.6, "upper_mark_eV": -1.1}}, "states_at_the_fermi_level_per_eV_per_atom": 0.35, "mean_states_per_eV_per_atom_in_ranges_from_the_fermi_level": {"−1.5 to 0 eV": 0.34, "−0.3 to 0 eV": 0.3, "0 to 0.3 eV": 0.43, "0 to 1.5 eV": 0.46}, "shares_at_the_fermi_level_percent": {"Al 3p": 40, "Hf 5d": 30, "Zn 3d": 1, "the rest": 30}, "states_at_the_fermi_level_per_eV_per_atom_of_its_element": {"Hf 5d": 0.63, "Zn 3d": 0.011, "Al 3p": 0.21}}, "structure": {"cell": {"a": 4.047, "b": 12.279, "c": 3.968}, "sites": [["Hf", "2a", 0, 0, 0], ["Zn", "2c", 0.5, 0, 0.5], ["Al", "4i", 0, 0.3348, 0], ["Al", "4j", 0, 0.1698, 0.5]], "relaxed_in": "r²SCAN", "starting_structure": "a calculated one from the Alexandria database"}, "ground_state": {"method": "r²SCAN", "program": "our DFT code", "energy_above_hull_meV_per_atom": 90, "magnetic_order": "none"}, "notes_on_the_results": {"notes": ["Within 1.5 eV of the Fermi level the density of states, per eV and atom and averaged over about 0.1 eV, is highest (0.53) at +0.40 eV. Within 1.5 eV of the Fermi level it is lowest (0.27) at −0.35 eV."]}, "run_times": {"this_property": ["Our DFT code, r²SCAN single point with density of states (6 atoms, 9×9×9 k-mesh, 17×17×17 k-mesh for the density of states): 23 s on 16 vCPUs (Intel Xeon)."]}}